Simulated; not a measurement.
{"kind": "a ferroelectric domain wall in a random alloy", "material": "Al₀.₅₀₀Sc₀.₂₅₀Ga₀.₂₅₀N", "phase": "wurtzite (P6₃mc), whose non-polar parent has flat hexagonal layers. That phase is assumed, and needn't be the stable one, nor switch in practice", "condition": "on its own relaxed lattice", "wall": "180° wall on (10-10), the zigzag inversion boundary IDB*", "method": "Plane-wave PAW DFT at 0 K, with no applied field and no zero-point energy, in the DFT code, whose builds are named with the runs below. The main method is r²SCAN+rVV10, on whose forces the structures were relaxed. The periodic cell has 216 sites and two walls, and is 25 Å long. It holds one random arrangement (number 1), with the guests spread evenly over the planes, and its lattice is the single domain's, relaxed in the host's shape. The wall's energy is the mean of four walls, from two cells in which the domains have changed places, so that the alloy's local preference for either domain cancels. One wall was then put at four places, 2.8 Å apart, which climbing elastic bands join, with the wall held flat, so that all the rows of atoms in one plane reverse together. A wall that moves row by row meets lower barriers. The learned potential PET-MAD proposed starts and steps. It relaxed 6 shaken copies of each single domain, 11 of each place of the wall and several starting paths for each band, and DFT tried the lowest. A copy of a single domain in which a row had reversed wasn't counted, though in a rich alloy one can be lower. The values in r²SCAN, PBEsol, LDA and HSE06 are single points on the main method's structures, stretched as each one's lattice of the pure host is, which tend to agree better than separate relaxations would. In a rich alloy the pure host's stretch leaves the other methods under stress. The DFT code's energies are on a shifted 2×2×1 k-mesh, at a cutoff of 540 eV (510 in HSE06). Its search for lower electronic states was on for each of those points, which were closed shells, without spin.", "numerical_checks": "One arrangement in a small cell is only a sample. Along one series of AlScN the wall's energy strayed from a smooth trend by up to about 20%. Barriers hold only for the cell that is named, since in AlN eight lone defects' effects on one changed by 100% of their mean size, on average, in a cell of twice the area.", "series": ["The 180° wall on (10-10), the zigzag inversion boundary IDB*, in AlN alloyed with Sc and Ga in the ratio 1:1, in arrangement 1, changing the share of its Al that is replaced", "The 180° wall on (10-10), the zigzag inversion boundary IDB*, in AlN with about 50% of its Al replaced, in arrangement 1, changing the guests"], "lab_check": "No measured barrier or binding energy was found, nor any directly measured wall energy, so those are unchecked. The main method met five of six marks on walls' structure and gap, which were set beforehand. At GaN's (10-10) wall one domain's Ga layers lie 7.5 pm along c from the other's N layers, against a measured 8 ± 1 (7% less), and the wall expands by 4.7 pm, against 0 ± 4, which is the miss (1.7% of the planes' spacing; Labat et al., doi:10.1021/acsnano.5b03857). That plane is lower than (11-20), as is seen. The gap there is unchanged within 0.4%, where luminescence suggests a fall of 0.55% (arXiv:1607.04036). That met its mark only barely, so small changes of a gap shouldn't be trusted. In GaN with 31% Sc, the steps between facing columns are 2% larger for the metals, and 15% smaller for N, than those imaged in a film that its authors modelled at that share (arXiv:2312.08645).", "wall_energy_mJ_per_m2": {"r²SCAN+rVV10": 213, "r²SCAN": 203, "PBEsol": 197, "LDA": 209, "HSE06": 200}, "mean_barrier_of_the_three_steps_in_both_directions_mJ_per_m2": {"r²SCAN+rVV10": 389, "r²SCAN": 388, "PBEsol": 354, "LDA": 373, "HSE06": 386}, "agreement": "The methods agree on the sign of the wall's energy, and span 8% of the largest value. The methods agree on the sign of the mean barrier to one step of the wall, and span 9% of the largest value.", "frame": "The wall lies in the xy plane, with the domain A above it and B below, and a step moves it upwards, so that B grows. From the non-polar parent, A's cations are shifted against its anions towards +x, and B's towards −x, and at a 90° wall both towards +z as well. A row is a line of atoms along x.", "steps": [{"band": 1, "cations_in_the_rows_that_reverse": {"Sc": 3, "Al": 6, "Ga": 3}, "barrier_upwards_and_downwards_eV": {"r²SCAN+rVV10": [2.455, 2.386], "r²SCAN": [2.459, 2.392], "PBEsol": [2.224, 2.184], "LDA": [2.302, 2.256], "HSE06": [2.463, 2.395]}}, {"band": 2, "cations_in_the_rows_that_reverse": {"Al": 6, "Sc": 3, "Ga": 3}, "barrier_upwards_and_downwards_eV": {"r²SCAN+rVV10": [2.591, 2.564], "r²SCAN": [2.591, 2.566], "PBEsol": [2.371, 2.339], "LDA": [2.461, 2.424], "HSE06": [2.581, 2.552]}}, {"band": 3, "cations_in_the_rows_that_reverse": {"Al": 6, "Sc": 3, "Ga": 3}, "barrier_upwards_and_downwards_eV": {"r²SCAN+rVV10": [2.102, 2.268], "r²SCAN": [2.103, 2.26], "PBEsol": [1.936, 2.081], "LDA": [2.002, 2.157], "HSE06": [2.06, 2.206]}}], "in_r²SCAN+rVV10": {"lattice_Å": {"a": 3.232, "c": 5.083}, "shift_between_the_domains_as_a_share_of_the_pure_host's": 0.979, "wall's_area_in_the_cell_Å2": 98.6, "pure_host's_wall_energy_mJ_per_m2": 257, "bonds_and_charges": {"about": "An ion's neighbours are the counter-ions within 1.27 times the mean of its three shortest bonds.", "in_a_single_domain": {"Al": {"ions_by_number_of_neighbours": {"4": 54}, "shortest_mean_longest_bond_Å": [1.853, 1.904, 1.986], "least_and_most_Bader_charge": [2.49, 2.5]}, "N": {"least_and_most_Bader_charge": [-2.5, -1.71]}, "Sc": {"ions_by_number_of_neighbours": {"4": 26, "5": 1}, "shortest_mean_longest_bond_Å": [2.01, 2.076, 2.611], "least_and_most_Bader_charge": [1.87, 1.92]}, "Ga": {"ions_by_number_of_neighbours": {"4": 27}, "shortest_mean_longest_bond_Å": [1.903, 1.958, 2.028], "least_and_most_Bader_charge": [1.62, 1.66]}}, "within_2.9_Å_of_the_walls": {"Al": {"ions_by_number_of_neighbours": {"4": 24}, "shortest_mean_longest_bond_Å": [1.841, 1.899, 2.001], "least_and_most_Bader_charge": [2.49, 2.5]}, "N": {"least_and_most_Bader_charge": [-2.49, -1.73]}, "Sc": {"ions_by_number_of_neighbours": {"4": 11, "5": 1}, "shortest_mean_longest_bond_Å": [2.012, 2.079, 2.544], "least_and_most_Bader_charge": [1.88, 1.92]}, "Ga": {"ions_by_number_of_neighbours": {"4": 12}, "shortest_mean_longest_bond_Å": [1.899, 1.952, 2.033], "least_and_most_Bader_charge": [1.63, 1.68]}}}}, "gap_on_the_k-mesh,_which_misses_Γ,_in_a_single_domain_and_with_the_walls_eV": {"r²SCAN+rVV10": [4.22, 4.05], "HSE06": [5.13, 4.94]}, "structure_in_r²SCAN+rVV10": {"about": "The atoms within 2.9 Å of the plane where the domains were joined, in Å.", "cell": [[10.166, 0.0, 0.0], [0.0, 9.695, 0.0], [-0.059, 1.629, 25.234]], "atoms": ["Sc -0.314 6.447 -1.805", "N 2.836 6.598 -1.824", "Al -0.344 -0.063 -1.930", "N 2.725 -0.091 -1.918", "Ga -0.361 3.287 -1.917", "N 2.919 3.093 -1.966", "Al 4.750 6.444 -1.837", "N 7.776 6.388 -1.867", "Sc 4.792 0.018 -1.861", "N 7.904 0.002 -1.873", "Al 4.796 3.221 -1.891", "N 7.839 3.276 -1.902", "Al 2.203 8.113 -0.915", "N 0.280 8.213 -0.889", "Ga 2.145 1.553 -1.094", "N 0.163 1.581 -1.217", "Sc 2.420 4.808 -0.912", "N 0.304 4.730 -0.869", "Ga 7.294 8.059 -0.968", "N 5.327 7.963 -0.925", "Al 7.421 1.648 -1.014", "N 5.521 1.741 -1.021", "Al 7.196 4.820 -0.983", "N 5.212 4.834 -0.944", "Al 0.357 8.068 0.979", "N 2.287 8.026 1.009", "Sc 0.083 1.578 0.876", "N 2.230 1.515 0.844", "Al 0.369 4.881 0.984", "N 2.257 4.967 1.110", "Ga 5.388 8.028 1.019", "N 7.367 8.119 0.999", "Sc 5.487 1.620 0.987", "N 7.705 1.621 0.929", "Al 5.384 4.866 0.971", "N 7.317 4.796 0.927", "Ga 2.830 9.678 1.869", "N -0.284 9.513 1.964", "Sc 2.724 3.191 1.941", "N -0.203 3.387 1.956", "Al 2.909 6.485 1.923", "N -0.299 6.467 1.662", "Al 8.015 9.644 1.891", "N 4.777 9.613 1.929", "Al 8.045 3.297 1.872", "N 4.789 3.325 1.812", "Ga 7.948 6.444 1.791", "N 4.826 6.417 1.913"]}, "run_times": ["r²SCAN+rVV10 relaxation of the unit cell, with starts or steps proposed by the learned potential PET-MAD, and its Berry phases (4 atoms): 26 s on 8 vCPUs (AMD EPYC).", "r²SCAN+rVV10 relaxations and elastic bands of a clean wall in the DFT code, with starts or steps proposed by the learned potential PET-MAD (36 atoms): 259 s on 8 vCPUs (AMD EPYC).", "r²SCAN+rVV10 single points, with a search for lower electronic states (36 atoms): 39 s on 8 vCPUs (AMD EPYC).", "r²SCAN+rVV10 relaxations of the alloy's two single domains, in the DFT code, with starts or steps proposed by the learned potential PET-MAD (216 atoms): 322 s on 16 vCPUs (AMD EPYC).", "r²SCAN+rVV10 relaxations of the alloy with the wall at one place, in the DFT code, with starts or steps proposed by the learned potential PET-MAD, 5 runs (216 atoms): 225 to 405 s each on 16 vCPUs (AMD EPYC).", "r²SCAN+rVV10 elastic bands of one step of the wall, in the DFT code, with starts or steps proposed by the learned potential PET-MAD, 3 runs (216 atoms): 1,785 to 2,043 s each on 16 vCPUs (AMD EPYC, Intel Xeon).", "r²SCAN+rVV10 single points, with a search for lower electronic states (216 atoms): 1,841 s on 16 vCPUs (Intel Xeon).", "r²SCAN relaxation of the unit cell, with starts or steps proposed by the learned potential PET-MAD, and its Berry phases (4 atoms): 22 s on 8 vCPUs (AMD EPYC).", "r²SCAN single points, with a search for lower electronic states (216 atoms): 1,466 s on 16 vCPUs (AMD EPYC).", "PBEsol relaxation of the unit cell, with starts or steps proposed by the learned potential PET-MAD, and its Berry phases (4 atoms): 20 s on 8 vCPUs (AMD EPYC).", "PBEsol single points, with a search for lower electronic states (216 atoms): 458 s on 16 vCPUs (AMD EPYC).", "LDA relaxation of the unit cell, with starts or steps proposed by the learned potential PET-MAD, and its Berry phases (4 atoms): 17 s on 8 vCPUs (AMD EPYC).", "LDA single points, with a search for lower electronic states (216 atoms): 409 s on 16 vCPUs (AMD EPYC).", "HSE06 relaxation of the unit cell, with starts or steps proposed by the learned potential PET-MAD (4 atoms): 19 s on 8 vCPUs (AMD EPYC).", "HSE06 single points, with a search for lower electronic states (216 atoms): 168 s on one H200."]}